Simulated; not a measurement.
{"material": "amorphous SiO₂/largely crystalline HfO₂ with an oxide layer of 75% In and 25% V", "family": "dipole layers between amorphous silica and largely crystalline hafnia", "design": {"dopant": "In", "codopant": "V", "share": 25}, "added_cations_1e14_per_cm2": {"In": 5.44, "V": 1.81}, "method": "Learned potentials made this structure. NEP89 quenched the two films, and PET-MAD relaxed them, and then, with every mass set to 25 u, melted the middle of the stack at 5000 K, held it at 3200 K for 4.5 ps, cooled it to 1400 K in 9 ps and then to 100 K, and relaxed it. r²SCAN at 500 eV (PAW, Γ point, dipole correction) then relaxed it for up to 12 steps, towards 0.12 eV/Å. Atoms tagged 0 stayed where the potentials put them, and those tagged 2 moved as one body. The undoped stacks' and crystalline oxides' values were calculated beforehand in the DFT code, with the same PAW files. A threshold shift is the vacuum step of a blank, which is the same stack with a layer of HfO₂, less this stack's.", "check_against_measurements": "This method missed its check: for six elements, differences between mean shifts were 0.32 V off, where 0.25 was allowed and predicting no change gives 0.44. That supports a large change's direction, and not its size. The other quantities are unchecked. No measured shift was compared for In. No measured shift was compared for V.", "limits": "There is no silicon channel, gate metal or fixed charge, and the layer was put at the interface by hand. The potentials have no explicit long-range electrostatics. PET-MAD's energies favour large dipoles more than r²SCAN's do, so it probably exaggerates differences between layers. The slab's free faces can set its gap. The melt's height is fixed by an assumed volume for each oxide, which the added thickness mostly repeats.", "note": "This is one small glass. Its step scatters from glass to glass by 0.6 to 1.2 V, depending on the layer, so only the mean of many is a prediction. A state's shares are as the DFT code divides it among the atoms, and another division would give other shares.", "zero_of_the_shifts": "The blank only adds HfO₂ to HfO₂, which should shift nothing, yet its vacuum step lies 0.26 ± 0.05 V from that of the stack with no layer, for an unknown cause. So the zero of these shifts is unsure by about that much, and those from the blank were mostly more negative than the measured ones. This layer's mean shift is negative from the blank and positive from the stack with no layer, so the calculation doesn't show which way it moves a threshold.", "threshold_shift_of_all_cells_V": {"mean": -0.093, "standard_error": 0.066, "cells": 123, "mean_from_the_stack_with_no_layer": 0.174}, "r2SCAN": {"vacuum_step_hafnia_less_silica_eV": -2.312, "slab_gap_eV": 1.667, "highest_filled_state_shares": {"Si": 0.03, "O": 0.95, "Hf": 0.0, "In": 0.02, "V": 0.0}, "lowest_empty_state_shares": {"Si": 0.0, "O": 0.24, "Hf": 0.02, "In": 0.02, "V": 0.71}, "threshold_shift_V": 0.471, "largest_force_left_eV_per_angstrom": 0.579, "dopants": {"In": {"effective_coordination_number": 4.36, "oxygen_bond_angstrom": 2.109, "share_of_its_oxygens_on_Si": 0.73, "share_of_its_oxygens_on_Hf": 0.32}, "V": {"effective_coordination_number": 4.35, "oxygen_bond_angstrom": 1.761, "share_of_its_oxygens_on_Si": 0.2, "share_of_its_oxygens_on_Hf": 0.7}}, "Si_O_Si_bridges": 37, "oxygens_on_one_Si": 22, "O_O_bonds": 0}, "structure_from_the_learned_potentials": {"cell_angstrom": [10.5, 10.5, 29.0], "elements": "Si O O O O Si Si O O O Si O Si O O Si Si O Si Si O O O O O O O Si O O Si O O O O O O O Si O Si Si O O Si O Si O O O O Si O O O O Si O O O Si O O Si O O Si O O Si Si Si O O O O Hf O O Hf Hf O O O O O Hf O O O O O Hf O O O Hf O O O O O O Hf O O Hf Hf Hf O O O O O Hf O O Hf Hf Hf O O Hf O O Hf O O O O Hf Hf O O Hf O Hf O Hf Hf O Hf Hf O In O O O O O O In In O O In O V O In O O V O O In", "tags": "1111101001001000110101010100110100111100100110101001001000011110010110111121112112111211121211222122111121221212211111122222212121221122221222221111111111111111111111", "positions_angstrom": [[6.963, 4.646, 14.814], [3.585, 8.118, 19.359], [3.284, 9.389, 10.444], [8.348, 1.555, 15.319], [0.908, 4.519, 16.327], [1.683, 9.349, 5.823], [9.278, 6.639, 9.532], [3.358, 4.165, 8.419], [4.925, 0.256, 5.581], [8.51, 7.591, 10.617], [9.61, 0.079, 6.008], [5.833, 0.377, 8.047], [4.056, 4.549, 15.055], [0.012, 7.313, 8.7], [5.95, 8.423, 5.251], [5.747, 9.278, 8.317], [8.706, 2.082, 9.891], [3.172, 0.91, 15.116], [7.364, 8.308, 6.095], [6.895, 3.84, 11.987], [2.105, 6.207, 7.666], [0.418, 3.941, 12.283], [8.967, 1.576, 5.829], [2.723, 0.817, 12.148], [4.511, 8.769, 7.372], [5.521, 8.584, 9.76], [7.072, 8.589, 7.679], [4.584, 9.181, 5.778], [8.562, 0.525, 10.266], [5.511, 3.911, 14.86], [1.116, 0.447, 8.128], [5.414, 3.298, 12.157], [8.209, 4.13, 6.52], [3.106, 8.949, 5.1], [9.032, 6.568, 13.009], [4.245, 7.467, 11.96], [7.753, 3.823, 13.532], [7.808, 2.936, 11.008], [8.014, 2.541, 6.752], [8.266, 6.064, 8.42], [7.13, 0.385, 14.821], [0.682, 6.831, 7.295], [0.907, 7.991, 6.216], [2.052, 9.113, 14.854], [7.834, 6.82, 11.955], [1.533, 2.036, 8.113], [3.458, 9.792, 15.29], [8.243, 2.182, 8.323], [1.604, 4.838, 10.028], [2.145, 10.183, 7.135], [6.48, 2.259, 6.344], [2.705, 0.408, 10.529], [10.131, 0.107, 7.565], [10.202, 5.732, 6.639], [0.464, 1.934, 14.937], [7.892, 6.78, 5.926], [8.597, 5.654, 6.87], [3.987, 2.076, 7.153], [8.492, 9.428, 5.688], [9.696, 5.403, 10.456], [0.26, 4.211, 10.716], [3.578, 6.685, 9.64], [10.152, 2.862, 9.99], [5.31, 1.259, 6.785], [0.48, 10.253, 5.129], [3.442, 1.652, 9.717], [3.064, 2.584, 8.351], [1.281, 0.132, 9.727], [7.038, 5.427, 11.598], [2.675, 5.5, 8.986], [4.138, 8.0, 10.454], [10.288, 7.366, 13.685], [7.652, 4.404, 16.246], [5.833, 3.176, 18.673], [1.974, 9.489, 22.086], [3.814, 9.268, 16.834], [7.185, 9.91, 18.158], [3.722, 0.272, 20.262], [8.973, 9.489, 22.085], [5.248, 7.458, 13.627], [1.875, 6.803, 19.593], [3.724, 9.163, 23.899], [6.329, 8.503, 19.304], [3.76, 5.655, 20.244], [7.261, 0.675, 20.094], [1.97, 1.516, 21.885], [0.071, 4.313, 18.353], [0.109, 5.592, 20.214], [3.586, 4.262, 16.581], [5.473, 4.237, 22.085], [8.622, 3.418, 18.994], [8.974, 4.241, 22.088], [5.417, 6.89, 19.787], [3.689, 2.826, 20.16], [3.723, 1.47, 23.839], [0.222, 6.722, 23.849], [3.725, 0.102, 22.368], [10.093, 7.457, 15.327], [7.224, 6.721, 23.844], [1.974, 4.241, 22.083], [0.241, 0.412, 20.253], [1.561, 7.263, 17.475], [5.411, 5.668, 18.188], [5.331, 1.607, 19.827], [0.226, 3.911, 23.898], [7.232, 5.826, 20.12], [5.473, 8.017, 23.475], [0.222, 0.104, 22.369], [1.967, 2.809, 16.075], [7.222, 3.911, 23.9], [2.651, 2.42, 17.955], [0.222, 9.164, 23.898], [8.971, 1.517, 21.888], [0.454, 2.892, 19.833], [3.849, 4.18, 18.634], [5.201, 0.259, 18.325], [3.828, 6.114, 14.724], [9.224, 1.66, 19.793], [7.259, 4.647, 18.183], [8.973, 8.017, 23.475], [8.974, 6.768, 21.891], [3.725, 6.721, 23.847], [5.473, 2.765, 23.474], [5.471, 1.516, 21.888], [0.223, 1.471, 23.841], [1.986, 1.544, 19.737], [7.222, 9.162, 23.899], [2.131, 10.329, 18.418], [5.471, 6.764, 21.891], [9.11, 5.792, 18.144], [8.973, 2.766, 23.474], [1.972, 8.018, 23.478], [8.73, 0.815, 17.962], [0.117, 2.389, 17.35], [0.224, 5.356, 22.376], [5.474, 9.487, 22.083], [3.724, 5.354, 22.373], [7.224, 1.47, 23.845], [9.126, 7.03, 19.761], [7.224, 5.353, 22.373], [1.972, 6.768, 21.894], [1.974, 2.766, 23.471], [7.225, 0.104, 22.371], [3.723, 3.912, 23.898], [1.126, 0.001, 13.607], [10.38, 8.819, 12.896], [4.674, 9.152, 14.436], [6.948, 10.048, 16.222], [7.856, 10.002, 13.737], [10.386, 10.262, 16.224], [10.162, 0.989, 12.575], [9.732, 2.79, 13.413], [4.281, 1.964, 13.334], [1.152, 6.524, 13.572], [8.667, 8.496, 18.3], [10.374, 8.391, 17.144], [0.33, 8.056, 19.689], [3.656, 9.681, 18.505], [3.045, 3.473, 14.315], [8.825, 9.977, 11.971], [6.811, 7.935, 12.464], [5.901, 1.226, 14.304], [9.679, 1.246, 16.41], [1.972, 4.99, 18.684], [6.612, 6.159, 14.455], [1.673, 6.42, 15.528]]}, "structure_after_r2SCAN": {"cell_angstrom": [10.5, 10.5, 29.0], "elements": "Si O O O O Si Si O O O Si O Si O O Si Si O Si Si O O O O O O O Si O O Si O O O O O O O Si O Si Si O O Si O Si O O O O Si O O O O Si O O O Si O O Si O O Si O O Si Si Si O O O O Hf O O Hf Hf O O O O O Hf O O O O O Hf O O O Hf O O O O O O Hf O O Hf Hf Hf O O O O O Hf O O Hf Hf Hf O O Hf O O Hf O O O O Hf Hf O O Hf O Hf O Hf Hf O Hf Hf O In O O O O O O In In O O In O V O In O O V O O In", "tags": "1111101001001000110101010100110100111100100110101001001000011110010110111121112112111211121211222122111121221212211111122222212121221122221222221111111111111111111111", "positions_angstrom": [[6.934, 5.106, 14.668], [3.592, 8.906, 19.197], [3.293, 9.425, 10.395], [8.33, 2.034, 15.112], [0.775, 5.187, 16.263], [1.683, 9.349, 5.823], [9.272, 6.676, 9.503], [3.358, 4.165, 8.419], [4.925, 0.256, 5.581], [8.541, 7.73, 10.475], [9.61, 0.079, 6.008], [5.833, 0.377, 8.047], [4.028, 5.163, 14.86], [0.012, 7.313, 8.7], [5.95, 8.423, 5.251], [5.747, 9.278, 8.317], [8.582, 2.236, 9.913], [3.172, 1.458, 14.901], [7.364, 8.308, 6.095], [6.776, 4.2, 11.853], [2.105, 6.207, 7.666], [0.422, 4.039, 12.273], [8.967, 1.576, 5.829], [2.647, 0.917, 12.043], [4.511, 8.769, 7.372], [5.531, 8.581, 9.747], [7.072, 8.589, 7.679], [4.584, 9.181, 5.778], [8.338, 0.746, 10.43], [5.455, 4.428, 14.84], [1.116, 0.447, 8.128], [5.27, 3.729, 12.049], [8.209, 4.13, 6.52], [3.106, 8.949, 5.1], [8.98, 6.776, 12.926], [4.358, 7.636, 11.948], [7.618, 4.229, 13.389], [7.676, 3.248, 10.903], [8.014, 2.541, 6.752], [8.266, 6.064, 8.42], [7.076, 0.89, 14.744], [0.682, 6.831, 7.295], [0.907, 7.991, 6.216], [1.998, 9.597, 14.729], [7.835, 7.101, 11.815], [1.533, 2.036, 8.113], [3.4, 10.342, 15.089], [8.243, 2.182, 8.323], [1.58, 4.844, 9.999], [2.145, 10.183, 7.135], [6.48, 2.259, 6.344], [2.709, 0.433, 10.466], [10.131, 0.107, 7.565], [10.202, 5.732, 6.639], [0.276, 2.758, 14.954], [7.892, 6.78, 5.926], [8.597, 5.654, 6.87], [3.987, 2.076, 7.153], [8.492, 9.428, 5.688], [9.674, 5.486, 10.489], [0.23, 4.285, 10.71], [3.554, 6.683, 9.692], [10.065, 2.937, 10.04], [5.31, 1.259, 6.785], [0.48, 10.253, 5.129], [3.473, 1.666, 9.695], [3.064, 2.584, 8.351], [1.266, 0.139, 9.724], [6.928, 5.785, 11.474], [2.675, 5.5, 8.986], [4.14, 8.031, 10.416], [10.237, 7.622, 13.53], [7.683, 4.906, 16.073], [5.714, 3.915, 18.412], [1.856, 10.316, 21.829], [3.751, 9.929, 16.658], [7.181, 10.63, 18.051], [3.537, 1.099, 20.021], [8.854, 10.316, 21.828], [5.363, 8.012, 13.535], [1.747, 7.553, 19.375], [3.606, 9.989, 23.642], [6.828, 9.038, 19.389], [3.71, 6.454, 19.999], [7.154, 1.466, 19.879], [1.851, 2.343, 21.628], [-0.068, 5.09, 18.218], [-0.06, 6.43, 19.956], [3.392, 5.132, 16.369], [5.355, 5.064, 21.828], [8.528, 4.173, 18.765], [8.856, 5.068, 21.831], [5.393, 7.658, 19.564], [3.584, 3.635, 19.941], [3.604, 2.297, 23.582], [0.104, 7.549, 23.592], [3.606, 0.928, 22.111], [10.096, 7.902, 15.148], [7.105, 7.548, 23.587], [1.856, 5.067, 21.826], [0.14, 1.192, 19.997], [1.603, 7.935, 17.282], [5.355, 6.461, 17.934], [5.191, 2.374, 19.586], [0.108, 4.738, 23.641], [7.093, 6.44, 19.927], [5.355, 8.843, 23.218], [0.104, 0.93, 22.112], [1.882, 3.532, 15.919], [7.104, 4.738, 23.643], [2.732, 3.131, 17.711], [0.104, 9.991, 23.641], [8.853, 2.344, 21.631], [0.333, 3.718, 19.729], [3.773, 4.972, 18.423], [5.154, 0.792, 18.296], [3.9, 6.723, 14.488], [9.137, 2.437, 19.552], [7.16, 5.366, 17.951], [8.854, 8.844, 23.218], [8.856, 7.595, 21.634], [3.606, 7.547, 23.59], [5.354, 3.592, 23.217], [5.352, 2.343, 21.631], [0.104, 2.297, 23.584], [1.847, 2.357, 19.462], [7.103, 9.989, 23.642], [2.01, 11.082, 18.183], [5.353, 7.591, 21.634], [8.931, 6.578, 17.921], [8.855, 3.592, 23.217], [1.854, 8.845, 23.221], [8.604, 1.554, 17.742], [0.143, 2.955, 17.402], [0.105, 6.182, 22.118], [5.356, 10.314, 21.825], [3.606, 6.181, 22.116], [7.106, 2.296, 23.588], [8.88, 7.913, 19.458], [7.106, 6.179, 22.116], [1.854, 7.595, 21.637], [1.855, 3.592, 23.213], [7.106, 0.93, 22.114], [3.605, 4.738, 23.641], [1.047, 0.119, 13.208], [10.258, 9.018, 12.652], [4.604, 9.689, 14.234], [6.635, 10.866, 16.202], [7.722, 10.144, 14.007], [10.44, 10.95, 16.111], [9.9, 1.17, 12.742], [9.507, 3.076, 13.312], [4.23, 2.403, 13.265], [1.138, 6.837, 13.454], [8.651, 9.27, 17.827], [10.405, 9.018, 16.852], [0.18, 8.801, 19.338], [3.533, 10.423, 18.298], [3.024, 4.045, 14.193], [8.494, 10.173, 12.128], [6.954, 8.383, 12.27], [6.04, 1.684, 13.867], [9.712, 1.911, 16.267], [1.868, 5.698, 18.578], [6.629, 6.631, 14.317], [1.74, 6.99, 15.399]]}, "run_times": ["melt and quench of 2 cells with the learned potential PET-MAD, 64 runs (166 atoms): 2,128 to 5,548 s each on 4 vCPUs (AMD EPYC, Intel Xeon).", "r²SCAN relaxation, 127 runs (166 atoms): 118 to 1,987 s each on 16 vCPUs (AMD EPYC, Intel Xeon).", "HSE06 single point, 4 runs (166 atoms): 522 to 996 s each on 16 vCPUs (AMD EPYC, Intel Xeon)."]}